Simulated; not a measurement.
{"formula": "RbPb2Br5", "space_group": "I4/mcm", "property": "relaxed structure and ground state", "method": {"name": "vdW-DF-cx", "program": "VASP 6.6.1", "in_general": "The crystal is relaxed with density functional theory in VASP, a plane-wave PAW code, using vdW-DF-cx, a nonlocal van der Waals functional, with spin. DFT starts from a learned potential's guess (PET-MAD or PET-OMat) where that lies near the starting structure, and from the starting structure too where the guess goes far. A few collinear magnetic orders are tried wherever a moment survives, and the relaxation keeps the starting symmetry unless such an order lowers it. All this is at 0 K, for perfectly ordered crystals, without zero-point energy, spin–orbit coupling or a Hubbard U. VASP gives the energies, forces and stresses, and our own optimiser moves the atoms and the cell, with the stress corrected for the finite cutoff.", "caveats": ["Spin–orbit coupling, which is left out, may narrow this gap. In our tests on 186 insulators with lead, pooled over methods from PBE and r²SCAN to hybrids and G₀W₀, it took 0.3 eV off the gap in the median, and up to 1.4."]}, "structure": {"cell": {"a": 8.369, "c": 14.39}, "sites": [["Rb", "4a", 0, 0, 0.25], ["Pb", "8h", 0.1612, 0.6612, 0], ["Br", "4c", 0, 0, 0], ["Br", "16l", 0.153, 0.653, 0.3636]], "relaxed_in": "vdW-DF-cx", "starting_structure": "a measured one from the Crystallography Open Database", "before_relaxation": {"space_group": "I4/mcm", "cell": {"a": 8.41, "c": 14.5}, "sites": [["Rb", "4a", 0, 0, 0.25], ["Pb", "8h", 0.158, 0.658, 0], ["Br", "4c", 0, 0, 0], ["Br", "16l", 0.163, 0.663, 0.365]]}}, "values": {"volume_Å3_per_atom": 31.5, "density_g_per_cm3": 5.93, "formation_energy_eV_per_atom": -1.169, "band_gap_eV": 2.95, "least_direct_gap_eV": 3.1, "magnetic_order": "none"}, "measured": ["Measured at an unlisted temperature: a = 8.410 Å and c = 14.500 Å (Journal of the Chemical Society, page 119, 1937; COD 1010211). Cells that old were often given in kX units, and so may be 0.2% too short. The relaxed volume is 1.7% smaller. In the measured cell, the relaxed fractional coordinates put every atom within 0.13 Å of its measured place."], "notes_on_the_results": {"notes": ["Relaxed RbPb₂Br₅: space group I4/mcm, 16 atoms in the primitive cell, 31.50 Å³ per atom, 5.93 g/cm³", "Neighbours: Rb has 10 Br (8 at 3.57 and 2 at 3.60 Å). Pb has 8 Br (2 at 2.95, 2 at 3.14 and 4 at 3.28 Å). Br1 has 4 Pb at 3.14 Å and 2 Rb at 3.60 Å. Br2 has 3 Pb (1 at 2.95 and 2 at 3.28 Å) and 2 Rb at 3.57 Å. The shortest Pb–Pb distance is 3.82 Å.", "Formation energy: −1.169 eV per atom, from bcc Rb (space group Im-3m), fcc Pb (space group Fm-3m) and solid Br₂ (space group Cmce).", "Magnetism: no moments survive from a start with parallel spins.", "Band gap (vdW-DF-cx): 2.95 eV, indirect, from a point near k = (0.56, 0, 0.03) to the zone-boundary point k = (0, 0, 1). The least direct gap is 3.10 eV, at the zone-boundary point k = (0, 0, 1). Spin–orbit coupling, which is left out, may narrow this gap. In our tests on 186 insulators with lead, pooled over methods from PBE and r²SCAN to hybrids and G₀W₀, it took 0.3 eV off the gap in the median, and up to 1.4. Here k is in the reciprocal axes of the conventional cell."]}, "run_times": {"this_calculation": ["VASP, vdW-DF-cx single point, 2 runs (16 atoms): 75 s (16 k-points, spin-polarised, light settings) and 86 s (75 k-points) on 32 vCPUs (Intel Xeon).", "The learned potential PET-OMat, finite-difference Hessian to precondition DFT's relaxation (16 atoms): 8 s on 4 vCPUs (Intel Xeon).", "VASP, vdW-DF-cx relaxation (16 atoms, 16 k-points, 4 steps): 3.1 min on 32 vCPUs (Intel Xeon).", "VASP, vdW-DF-cx single point with band energies (16 atoms, 16 k-points, bands at 95 k-points): 6.5 min on 32 vCPUs (AMD EPYC).", "Together these used 6.5 vCPU-hours."]}}